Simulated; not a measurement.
{"formula": "TlSr2MnCl8", "space_group": "P2/m", "property": "effective masses", "method": {"name": "r²SCAN+U+rVV10 without spin–orbit coupling or phonons, as the bare bands' conductivity masses, averaged over each edge's carriers at 300 K", "program": "The DFT code and BoltzTraP2 26.3.1"}, "notes": ["A carrier's mass is the harmonic mean over directions.", "The distance to the next band is the least at one k-point, among the states within 0.1 eV of the edge.", "The moments are held in their order, which a real crystal may have lost at 300 K. Another order, even of nearly the same energy, can halve or double a heavy mass.", "Values are capped at 50 mₑ. A heavier mass is only rough, and the interpolation's noise can make it far too light.", "These masses can depend strongly on the U, and with the same U two codes differed by a quarter in one of our tests. Real carriers in such a crystal may hop as small polarons, which are left out.", "The remaining notes are on the crystal's structure and ground state.", "In our tests on five chlorides and bromides, the gap in r²SCAN with a U was up to 1.5 eV too narrow.", "r²SCAN+U+rVV10 can choose the wrong magnetic order, or give one to a crystal that really has none."], "caution": "Some of these results are doubtful; see the notes after them.", "structure": {"cell": {"a": 6.18, "b": 8.727, "c": 6.616, "beta": 91.84}, "sites": [["Tl", "1a", 0, 0, 0], ["Sr", "2l", 0.5, 0.2615, 0.5], ["Mn", "1b", 0, 0.5, 0], ["Cl", "2m", 0.2641, 0, 0.6277], ["Cl", "2n", 0.2368, 0.5, 0.6699], ["Cl", "4o", 0.2266, 0.3118, 0.132]], "relaxed_in": "r²SCAN+U+rVV10 (U = 1.7 eV on Mn)", "starting_structure": "a calculated one from the Alexandria database"}, "values": {"electron_mass_mₑ": 22, "electron_masses_by_direction_mₑ": {"at 7° from the normal to the bc plane": 11, "along b": 34, "at 7° from c": "over 50"}, "electron_density_of_states_mass_mₑ": 8.2, "effective_density_of_conduction_states_at_300_K_per_cm3": 5.9e+20, "distance_to_the_next_conduction_band_of_its_spin_eV": 2.55, "hole_mass_mₑ": 1.1, "hole_masses_by_direction_mₑ": {"along [10−1]": 0.59, "along b": 1.1, "at 4° from [101]": "over 50"}, "hole_density_of_states_mass_mₑ": 3.4, "effective_density_of_valence_states_at_300_K_per_cm3": 1.6e+20, "distance_to_the_next_valence_band_of_its_spin_eV": 0.38}, "ground_state": {"method": "r²SCAN+U+rVV10", "program": "dft", "energy_above_hull_meV_per_atom": 141, "magnetic_order": "antiferromagnetic"}, "notes_on_the_results": {"notes": ["Electrons: 11.3 mₑ at 7° from the normal to the bc plane, 33.8 along b and 59 at 7° from c, with a harmonic mean of 22.2. Their density-of-states mass, with all bands and valleys, is 8.20 mₑ. At the edge's own wavevector, the next band of its spin lies 2.64 eV higher. Among the states within 0.1 eV of the edge, that vertical distance falls to about 2.55 eV.", "Holes: 0.59 mₑ along [10−1], 1.06 along b and 240 at 4° from [101], with a harmonic mean of 1.13. Their density-of-states mass, with all bands and valleys, is 3.43 mₑ. At the edge's own wavevector, the next band of its spin lies 0.78 eV lower. Among the states within 0.1 eV of the edge, that vertical distance falls to about 0.38 eV.", "The gap of these bands, 0.16 eV, is well under HSE06's, 1.01, but HSE06 can overstate the gaps of such compounds, so either may be the nearer.", "The real crystal may be a metal, without these band edges.", "The magnetic cell is twice as large as the crystal's primitive cell. That folds the bands, so the next band can be the same one, brought from another wavevector."], "on_the_method": {"known_error": "We have no test on magnets or on bands as narrow as its electrons', whose masses depend strongly on the functional and the U, and whose real carriers often hop as small polarons."}}, "run_times": {"this_property": ["r²SCAN+U+rVV10 single point with band energies, 6 runs (24 atoms, 120 k-points, spin-polarised): from 54 s (bands at 27 k-points) to 4.3 min (bands at 195 k-points) on 16 vCPUs (Intel Xeon), summing to 18 min.", "BoltzTraP2, band interpolation and Boltzmann transport (24 atoms, 6 bands, 597 irreducible k-points): 12 s on 4 vCPUs (Intel Xeon).", "Together these used 4.8 vCPU-hours."]}}